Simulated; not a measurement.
{"formula": "Ca4PCl5", "space_group": "C2/m", "property": "orbital make-up of the electronic states", "method": {"name": "r²SCAN+rVV10, with Löwdin's projections of the states", "program": "our DFT code", "known_error": "In our tests on 61 crystals, our DFT code and VASP agreed within 0.05 eV on a centre and 1 point on a share nine times in ten, but another choice of orbitals often changes a share by 10 to 60% of itself, and typically moves a centre by 0.1 eV, or by 0.3 for an early metal's d and 0.7 for a metal's p."}, "notes": ["Our DFT code projects the states on free atoms' orbitals, made orthogonal by Löwdin's method, and our own script averages over energy, so counts and shares are approximate.", "A shell's centre is the mean energy of the middle 80% of its filled states, over all its element's atoms, and its marks are the means around their 10% and 90% points. Its count includes its share of the bonds, so a formally empty shell has one too.", "Energies are from the valence-band top, and states are counted down to −17 eV. A shell may have gaps between its marks, so its centre is a mean and needn't be a level. Weight in a distant band can pull a mark far out, and the centre too.", "The shares of the highest filled and the lowest empty state are means over any states that are degenerate with them. Those within 0.3 eV can differ, since a flatter band nearby can outweigh that state.", "The rest of the states lies in shells that aren't named, such as most elements' outer s, or in no orbital, as between the atoms. Most metals' empty p shells aren't projected on, so their neighbours' counts and shares take in part of that weight.", "The empty d shell of Ca is projected on for the shares, and not for the counts.", "The d shell of Ca is wide enough to take in part of the neighbours' states, so its weight in the filled states can be too high.", "The remaining notes are on the crystal's structure and ground state.", "The gap of a halide in r²SCAN+rVV10 is typically 25 to 35% too narrow, by our tests."], "values": {"filled_shells": {"P 3p": {"electrons_per_atom": 5.1, "centre_eV": -0.87, "lower_mark_eV": -1.5, "upper_mark_eV": -0.4}, "Cl 3p": {"electrons_per_atom": 5.8, "centre_eV": -4.28, "lower_mark_eV": -5.1, "upper_mark_eV": -3.6}}, "shares_within_0.3_eV_of_the_valence_band_top_percent": {"P 3p": 71, "Ca 3d": 25, "Cl 3p": 2, "the rest": 2}, "shares_within_0.3_eV_of_the_conduction_band_bottom_percent": {"Ca 3d": 90, "Cl 3p": 2, "P 3p": 1, "the rest": 8}, "shares_of_the_highest_filled_state_percent": {"P 3p": 74, "Ca 3d": 22, "Cl 3p": 3, "the rest": 1}, "shares_of_the_lowest_empty_state_percent": {"Ca 3d": 91, "Cl 3p": 1, "the rest": 8}}, "structure": {"cell": {"a": 17.398, "b": 4.083, "c": 7.892, "beta": 107.23}, "sites": [["Ca", "4i", 0.1682, 0, 0.1199], ["Ca", "4i", 0.4976, 0, 0.7549], ["P", "2a", 0, 0, 0], ["Cl", "2c", 0, 0, 0.5], ["Cl", "4i", 0.3312, 0, 0.132], ["Cl", "4i", 0.3303, 0, 0.6511]], "relaxed_in": "r²SCAN+rVV10", "starting_structure": "a calculated one from the Alexandria database"}, "ground_state": {"method": "r²SCAN+rVV10", "program": "our DFT code", "energy_above_hull_meV_per_atom": 19, "magnetic_order": "none"}, "run_times": {"this_property": ["Our DFT code, r²SCAN+rVV10 single point with density of states, 2 runs (10 atoms, 196 k-points, 1,568-point k-mesh for the density of states): 66 to 73 s each on 16 vCPUs (Intel Xeon).", "Of these, the runs added for the analysis of the shells (methods run: r²SCAN+rVV10) used 19 vCPU-minutes.", "Of these, the runs added for the analysis of the band edges (methods run: r²SCAN+rVV10) used 18 vCPU-minutes.", "A calculation may also rest on runs that weren't added for it."]}}